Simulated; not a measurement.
{"formula": "Ca2SBr2", "space_group": "R-3m", "property": "orbital make-up of the electronic states", "method": {"name": "r²SCAN+rVV10, with Löwdin's projections of the states", "program": "our DFT code", "known_error": "In our tests on 61 crystals, our DFT code and VASP agreed within 0.05 eV on a centre and 1 point on a share nine times in ten, but another choice of orbitals often changes a share by 10 to 60% of itself, and typically moves a centre by 0.1 eV, or by 0.3 for an early metal's d and 0.7 for a metal's p."}, "notes": ["Our DFT code projects the states on free atoms' orbitals, made orthogonal by Löwdin's method, and our own script averages over energy, so counts and shares are approximate.", "A shell's centre is the mean energy of the middle 80% of its filled states, over all its element's atoms, and its marks are the means around their 10% and 90% points. Its count includes its share of the bonds, so a formally empty shell has one too.", "Energies are from the valence-band top, and states are counted down to −17 eV. A shell may have gaps between its marks, so its centre is a mean and needn't be a level. Weight in a distant band can pull a mark far out, and the centre too.", "The shares of the highest filled and the lowest empty state are means over any states that are degenerate with them. Those within 0.3 eV can differ, since a flatter band nearby can outweigh that state.", "The rest of the states lies in shells that aren't named, such as most elements' outer s, or in no orbital, as between the atoms. Most metals' empty p shells aren't projected on, so their neighbours' counts and shares take in part of that weight.", "The empty d shell of Ca is projected on for the shares, and not for the counts.", "The d shell of Ca is wide enough to take in part of the neighbours' states, so its weight in the filled states can be too high.", "These states are calculated without spin–orbit coupling, which would split Br 4p.", "The remaining notes are on the crystal's structure and ground state.", "The gap in r²SCAN+rVV10 is typically 20 to 30% too narrow, by our tests."], "values": {"filled_shells": {"S 3p": {"electrons_per_atom": 5.4, "centre_eV": -1.09, "lower_mark_eV": -2.3, "upper_mark_eV": -0.4}, "Br 4p": {"electrons_per_atom": 5.7, "centre_eV": -1.53, "lower_mark_eV": -2.4, "upper_mark_eV": -0.8}}, "shares_within_0.3_eV_of_the_valence_band_top_percent": {"S 3p": 54, "Br 4p": 41, "Ca 3d": 4, "the rest": 1}, "shares_within_0.3_eV_of_the_conduction_band_bottom_percent": {"Ca 3d": 87, "Br 4p": 5, "S 3p": 1, "the rest": 8}, "shares_of_the_highest_filled_state_percent": {"Br 4p": 56, "S 3p": 42, "the rest": 1}, "shares_of_the_lowest_empty_state_percent": {"Ca 3d": 87, "Br 4p": 5, "the rest": 8}}, "structure": {"cell": {"a": 4.105, "c": 28.835}, "sites": [["Ca", "6c", 0, 0, 0.3895], ["S", "3a", 0, 0, 0], ["Br", "6c", 0, 0, 0.2213]], "relaxed_in": "r²SCAN+rVV10", "starting_structure": "a calculated one from the Alexandria database"}, "ground_state": {"method": "r²SCAN+rVV10", "program": "our DFT code", "energy_above_hull_meV_per_atom": 9, "magnetic_order": "none"}, "run_times": {"this_property": ["Our DFT code, r²SCAN+rVV10 single point with density of states, 2 runs (5 atoms, 7×7×7 k-mesh, 16×16×16 k-mesh for the density of states): 15 to 16 s each on 16 vCPUs (Intel Xeon).", "Of these, the runs added for the analysis of the shells (methods run: r²SCAN+rVV10) used 4.3 vCPU-minutes.", "Of these, the runs added for the analysis of the band edges (methods run: r²SCAN+rVV10) used 4.0 vCPU-minutes.", "A calculation may also rest on runs that weren't added for it."]}}